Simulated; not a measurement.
{"formula": "CrFe2Pd6", "space_group": "Fmmm", "property": "orbital make-up of the electronic states", "method": {"name": "r²SCAN, with Löwdin's projections of the states", "program": "our DFT code", "known_error": "In our tests on 61 crystals, our DFT code and VASP agreed within 0.05 eV on a centre and 1 point on a share nine times in ten, but another choice of orbitals often changes a share by 10 to 60% of itself, and typically moves a centre by 0.1 eV, or by 0.3 for an early metal's d and 0.7 for a metal's p."}, "notes": ["Our DFT code projects the states on free atoms' orbitals, made orthogonal by Löwdin's method, and our own script averages over energy, so counts and shares are approximate.", "A shell's centre is the mean energy of the middle 80% of its filled states, over all its element's atoms, and its marks are the means around their 10% and 90% points. Its count includes its share of the bonds, so a formally empty shell has one too.", "Energies are from the Fermi level, and states are counted down to −12 eV, or −17 for Cr 3d. A shell may have gaps between its marks, so its centre is a mean and needn't be a level. Weight in a distant band can pull a mark far out, and the centre too.", "Densities of states are of both spins, and are converged to about 5%, except beside narrow peaks and in dips. Those at the Fermi level are averaged over about 0.1 eV, so beside a steep edge they take in its tail.", "The rest of the states lies in shells that aren't named, such as most elements' outer s, or in no orbital, as between the atoms. Most metals' empty p shells aren't projected on, so their neighbours' counts and shares take in part of that weight.", "The remaining notes are on the crystal's structure and ground state.", "r²SCAN can give a metal moments that are too large, or that the real one lacks, and can choose the wrong order."], "values": {"filled_shells": {"Cr 3d": {"electrons_per_atom": 4.9, "centre_eV": -2.26, "lower_mark_eV": -4.8, "upper_mark_eV": -0.6}, "Fe 3d": {"electrons_per_atom": 6.4, "centre_eV": -4.09, "lower_mark_eV": -5.6, "upper_mark_eV": -1.4}, "Pd 4d": {"electrons_per_atom": 9.3, "centre_eV": -3.12, "lower_mark_eV": -5.1, "upper_mark_eV": -1.3}}, "states_at_the_fermi_level_per_eV_per_atom": 0.6, "mean_states_per_eV_per_atom_in_ranges_from_the_fermi_level": {"−1.5 to 0 eV": 0.94, "−0.3 to 0 eV": 0.51, "0 to 0.3 eV": 0.71, "0 to 1.5 eV": 0.83}, "shares_at_the_fermi_level_percent": {"Pd 4d": 36, "Fe 3d": 29, "Cr 3d": 13, "the rest": 22}, "states_at_the_fermi_level_per_eV_per_atom_of_its_element": {"Cr 3d": 0.69, "Fe 3d": 0.79, "Pd 4d": 0.33}}, "structure": {"cell": {"a": 3.975, "b": 10.888, "c": 11.93}, "sites": [["Cr", "4a", 0, 0, 0], ["Fe", "8i", 0, 0, 0.3388], ["Pd", "8h", 0, 0.3391, 0], ["Pd", "16m", 0, 0.1546, 0.1692]], "relaxed_in": "r²SCAN", "starting_structure": "a calculated one from the Alexandria database"}, "ground_state": {"method": "r²SCAN", "program": "our DFT code", "energy_above_hull_meV_per_atom": 0, "magnetic_order": "ferrimagnetic"}, "notes_on_the_results": {"notes": ["Within 1.5 eV of the Fermi level the density of states, per eV and atom and averaged over about 0.1 eV, is highest (1.74) at −1.30 eV. Within 1.5 eV of the Fermi level it is lowest (0.48) at the upper end of that range."]}, "run_times": {"this_property": ["Our DFT code, r²SCAN single point with density of states (9 atoms, 10×10×10 k-mesh, 18×18×18 k-mesh for the density of states, spin-polarised): 2.5 min on 16 vCPUs (AMD EPYC)."]}}